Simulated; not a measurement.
{"formula": "HfOS", "space_group": "P2_13", "property": "Seebeck coefficient against doping and temperature", "of": {"carriers": "electrons"}, "method": {"name": "Boltzmann equation at a constant relaxation time, on HSE06's bands with spin–orbit coupling, as our own script fitted them to its levels and r²SCAN's", "program": "The DFT code and BoltzTraP2 26.3.1"}, "notes": ["BoltzTraP2 interpolated the bands from 58 k-points that symmetry leaves distinct, and misses further points near the edges by about 4 meV.", "Each mass is that of one parabolic band with as many electrons and the same conductivity or Seebeck coefficient.", "While one sign of carrier conducts, the coefficient depends on how the relaxation time changes with energy, and not on its length. The second set of values has scattering in proportion to the density of states, which in doped crystals missed measurements by more, nearly always falling short, and sometimes had the wrong sign.", "Doping only moves the Fermi level in the static crystal's bands, which is crude at 10²¹ per cm³. Phonon drag and polarons are left out, and whether the crystal can be so doped or so heated isn't calculated.", "The remaining notes are on the crystal's structure and ground state.", "The gap in r²SCAN is typically 20 to 30% too narrow, by our tests.", "With spin–orbit coupling a gap in r²SCAN is usually too narrow, so it needn't be nearer the real one than the gap without."], "caution": "Some of these results are doubtful; see the notes after them.", "structure": {"cell": {"a": 5.681}, "sites": [["Hf", "4a", 0.32, 0.32, 0.32], ["O", "4a", 0.9048, 0.9048, 0.9048], ["S", "4a", 0.5812, 0.5812, 0.5812]], "relaxed_in": "r²SCAN", "starting_structure": "a calculated one from the Materials Project"}, "values": {"net_doping_per_cm3": [1e+18, 1e+19, 1e+20, 1e+21], "seebeck_coefficient_microvolt_per_K": {"300 K": [-617, -420, -232, -87], "600 K": [-716, -517, -322, -139], "900 K": [-762, -564, -366, -174]}, "seebeck_coefficient_with_scattering_by_density_of_states_microvolt_per_K": {"300 K": [-553, -357, -180, -79], "600 K": [-672, -474, -282, -114], "900 K": [-721, -523, -326, -137]}, "conductivity_over_relaxation_time_1e18_per_ohm_m_s": {"300 K": [0.022, 0.21, 2.0, 19], "600 K": [0.02, 0.2, 2.0, 20], "900 K": [0.019, 0.19, 1.9, 19]}, "fermi_level_above_the_conduction_band_bottom_eV": {"300 K": [-0.12, -0.06, 0.0, 0.12], "600 K": [-0.3, -0.18, -0.06, 0.11], "900 K": [-0.5, -0.32, -0.14, 0.08]}, "conductivity_mass_in_electron_masses": {"300 K": [1.3, 1.3, 1.4, 1.5], "600 K": [1.4, 1.4, 1.4, 1.4], "900 K": [1.5, 1.5, 1.5, 1.5]}, "seebeck_mass_in_electron_masses": {"300 K": [2.6, 2.6, 2.7, 3.1], "600 K": [2.8, 2.8, 2.8, 2.7], "900 K": [2.7, 2.7, 2.7, 2.5]}, "highest_power_factor_over_relaxation_time_1e10_W_per_m_K2_s": {"300 K": 15, "600 K": 38, "900 K": 58}, "doping_at_that_power_factor_per_cm3": {"300 K": 7e+20, "600 K": 9e+20, "900 K": 1e+21}, "seebeck_coefficient_at_that_power_factor_microvolt_per_K": {"300 K": -104, "600 K": -150, "900 K": -174}, "gap_of_these_bands_eV": 3.89}, "ground_state": {"method": "r²SCAN", "program": "dft", "energy_above_hull_meV_per_atom": 0, "magnetic_order": "none"}, "notes_on_the_results": {"notes": ["The bands are r²SCAN's, corrected by a fit to HSE06's own levels at 34 k-points. Near the edges the fit misses a point that is left out of it by about 3 meV, on average.", "The bands have a gap of 3.89 eV, against a gap of 3.18 eV in r²SCAN with spin–orbit coupling.", "Within 0.3 eV of their bottom, the conduction bands have minima at a point near k = (0.4, 0.39, 0.39) (8 valleys, with one spin), at a point near k = (0.43, 0.43, 0.43) (one valley, with one spin, 0.08 eV higher), at a point near k = (0.5, 0.5, 0.39) (one valley, with one spin, 0.10 eV higher), at R (one valley, with one spin, 0.13 eV higher) and further off at other points. Here k is in the reciprocal axes of the conventional cell. Valleys with a barrier of under 15 meV between them count as one. Where the coupling parts the spins, a valley that is named for a point may lie beside it.", "The highest power factor is sought among the dopings of 10¹⁷ to 10²¹ per cm³ that give the coefficient the carriers' own sign, and leave the Fermi level within 0.5 eV of the gap. At 900 K it is still rising at one of those limits.", "The remaining notes are on the crystal's structure and ground state.", "Learned potentials relaxed some other structures of this formula and put them higher, and DFT didn't calculate them, so one may still be lower."], "on_the_method": {"known_error": "In our only tests with gaps over 1 eV in r²SCAN, on three oxides and TiCoSb, whose gaps reach 2.2 eV, it fell short of all 14 measured coefficients, typically by a third."}}, "run_times": {"this_property": ["r²SCAN+SOC single point with band energies, 2 runs (12 atoms, 54 k-points): 12 s (bands at 22 k-points) and 42 s (bands at 72 k-points) on 16 vCPUs (AMD EPYC).", "r²SCAN+SOC single point with band energies, 2 runs (12 atoms, 54 k-points, bands at 4 k-points): 20 to 28 s each on 4 vCPUs (AMD EPYC).", "Gaussian-process model of a hybrid's correction to the bands, 3 runs: 1 to 2 s each on 4 vCPUs (AMD EPYC), summing to 4 s.", "HSE06+SOC single point with band energies, 3 runs (12 atoms, 3×3×3 k-mesh, light settings): from 2.6 min (bands at 9 k-points) to 3.6 min (bands at 12 k-points) on 16 vCPUs (AMD EPYC), summing to 9.3 min.", "BoltzTraP2, band interpolation and Boltzmann transport (12 atoms, 18 bands, 58 irreducible k-points): 8 s on 4 vCPUs (AMD EPYC).", "BoltzTraP2, band interpolation and search for valleys (12 atoms, 18 bands, 58 irreducible k-points): 3 s on 4 vCPUs (AMD EPYC).", "Together these used 2.8 vCPU-hours."]}}